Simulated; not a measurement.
{"material": "an amorphous solid of 59.2% SiO₂, 40.8% CaO by moles", "nominal_atomic_percent": {"Ca": 15.74, "O": 61.42, "Si": 22.84}, "how_its_cells_were_made": "The learned potential PET-MAD-S 1.6 cooled 6 melts of about 101 atoms (starting temperature 3500 to 4100 K) at 78 to 89 K/ps, with its pressure corrected to DFT's, to 45% of their starting temperature, and then to 300 K in a few ps. VASP, in r²SCAN+rVV10 without spin, then relaxed each glass's atoms and volume at 0 K. Springs kept the hot anions from pairing. So fast a quench leaves more disorder than a real glass has, and the composition may really crystallise or unmix.", "cell": "Number 3 of 6. One cell's values scatter about the glass's.", "atoms_in_the_cell": {"Ca": 16, "O": 62, "Si": 23}, "structure": {"method": "A learned potential's quench, last relaxed in r²SCAN+rVV10 by our DFT code.", "cubic_cell_side_angstrom": 11.124, "positions_angstrom": {"Ca": [[9.3, 0.89, 4.16], [5.56, 1.34, 2.84], [1.36, 9.63, 7.43], [5.35, 4.64, 0.93], [8.51, 7.52, 4.7], [1.95, 4.94, 2.96], [3.47, 10.82, 10.72], [4.47, 7.18, 3.93], [9.13, 9.82, 1.68], [7.11, 1.11, 10.46], [4.87, 8.13, 7.0], [11.04, 6.4, 6.07], [3.32, 3.08, 8.89], [0.78, 2.33, 5.95], [9.8, 6.37, 1.49], [7.99, 6.22, 9.1]], "O": [[6.68, 5.08, 5.1], [9.48, 2.62, 8.76], [0.17, 3.37, 3.94], [3.47, 7.06, 8.76], [10.16, 10.31, 8.07], [10.17, 8.47, 6.14], [7.31, 3.11, 0.41], [0.01, 0.91, 9.8], [8.33, 7.64, 2.49], [5.87, 6.68, 2.24], [7.72, 3.4, 7.03], [2.14, 10.53, 3.39], [1.79, 5.59, 5.1], [4.22, 6.15, 6.03], [5.75, 10.11, 3.11], [6.73, 0.04, 5.37], [5.08, 1.01, 9.43], [6.31, 8.44, 5.02], [7.7, 6.35, 0.28], [1.86, 1.65, 2.01], [0.1, 3.48, 10.52], [10.14, 5.83, 3.86], [1.51, 10.42, 0.94], [8.78, 5.78, 6.5], [0.34, 9.51, 9.98], [5.59, 0.08, 0.81], [5.97, 7.02, 8.78], [9.25, 7.86, 8.64], [2.43, 5.0, 7.59], [5.62, 10.37, 7.54], [8.83, 3.69, 4.74], [4.31, 2.59, 1.56], [3.75, 0.94, 4.64], [8.32, 9.89, 3.88], [2.97, 6.91, 2.25], [4.31, 1.59, 7.1], [3.34, 9.42, 5.55], [7.95, 9.51, 7.0], [6.82, 8.85, 0.92], [2.73, 1.75, 10.62], [7.64, 0.94, 7.8], [2.19, 8.14, 11.11], [1.52, 5.58, 9.87], [9.0, 10.7, 10.59], [10.82, 8.41, 1.18], [1.11, 7.32, 7.76], [9.22, 3.94, 2.22], [10.78, 0.16, 2.65], [4.19, 9.07, 1.24], [4.45, 6.78, 11.1], [4.74, 4.73, 9.65], [9.71, 1.65, 6.27], [5.51, 2.75, 4.87], [1.02, 2.71, 8.14], [0.52, 5.39, 1.23], [3.15, 3.43, 5.78], [4.36, 4.82, 3.61], [7.9, 1.54, 2.5], [3.22, 10.53, 8.45], [2.45, 3.99, 0.67], [1.52, 0.22, 5.86], [6.62, 3.77, 2.78]], "Si": [[7.87, 3.05, 1.91], [2.86, 2.41, 0.94], [7.12, 7.28, 1.47], [6.8, 9.82, 4.36], [9.42, 8.92, 7.49], [4.51, 0.3, 8.14], [1.09, 4.63, 11.11], [4.74, 6.33, 9.53], [4.17, 2.18, 5.6], [3.0, 5.13, 6.03], [2.05, 6.3, 8.52], [10.31, 10.64, 9.68], [0.87, 9.02, 0.32], [3.42, 7.63, 0.93], [7.06, 10.82, 6.94], [8.72, 2.15, 7.4], [8.02, 4.53, 5.88], [5.63, 9.77, 1.49], [11.07, 2.43, 9.27], [9.97, 4.23, 3.68], [5.74, 4.22, 4.09], [2.68, 10.74, 4.91], [1.2, 0.17, 2.3]]}}, "density": {"method": "The volume that VASP's r²SCAN+rVV10 gave after the learned potential's quench.", "known_error": "It was 4% from the measured density (root mean square) in 45 oxide glasses and dense films.", "g_per_cm3": 2.75}, "thermal_conductivity": {"method": "Calculated by the harmonic theory of Allen and Feldman, in r²SCAN+rVV10 without spin, by our plane-wave PAW DFT code. That relaxed the cell's atoms again at its volume, to 0.003 eV/Å, and found its force constants by perturbation theory, at 500 eV and Γ. They were interpolated to 4×4×4 wavevectors, with the long-ranged forces of the Born charges. A mode's diffusivity sums its couplings to the others by the heat flux, and we gave that sum's delta function a Gaussian's standard deviation of 1.3 meV, which is four spacings of the lower half of the modes. The modes have Bose–Einstein statistics, and the structure is frozen at every temperature. Anharmonicity, the long free paths of sound waves, any electrons' heat and a film's interfaces are left out.", "known_error": "It usually reads low, and it failed its check on films. For about 55 bulk oxide glasses at room temperature, it gave a median 0.8 of the measured value, and 0.65 to 1.1 for eight in ten. About a quarter of those were measured as diffusivities, which we multiplied by our own heat capacities. For 19 oxide and nitride films the median was 0.8 too, but that range was 0.5 to 1.6, and it predicted the changes between one laboratory's films no better than assuming none. In–Zn and In–Ga–Zn oxides read 0.45 to 0.75, and no oxide of Hf or Zr could be checked. Other temperatures are nearly unchecked, and the cold values can be much lower still, as Si₃N₄'s was at 100 K.", "at_300_k_w_per_m_k": 0.857, "along_x_y_and_z_at_300_k_w_per_m_k": [0.834, 0.846, 0.89], "by_temperature_w_per_m_k": {"100 K": 0.476, "150 K": 0.636, "200 K": 0.738, "250 K": 0.807, "300 K": 0.857, "400 K": 0.924, "500 K": 0.965, "600 K": 0.992}}, "dielectric_response": {"method": "Perturbation theory in r²SCAN+rVV10 by our DFT code, on a shifted 2×2×2 mesh, with the ions' part from the harmonic modes at Γ. One soft mode can dominate that part in a cell.", "known_error": "These weren't themselves checked against measurements. In 356 oxide cells both constants were a median 2% above those of a method in VASP, whose static constant erred by about 25% against measured oxides. That one was 1.6 to 1.8 times too high for five of nine films with much La or Zr, and only 0.4 to 0.6 of the four highest measured constants, those of Nb₂O₅, SrTa₂O₆, LaLuO₃ and a bismuth borate.", "electronic_dielectric_constant": 2.61, "static_dielectric_constant": 8.0, "mean_born_charges_e": {"Ca": 2.36, "O": -1.76, "Si": 3.09}}, "run_times": ["r²SCAN+rVV10 relaxation, perturbation theory with a field and Allen–Feldman sums in our DFT code (101 atoms): 451 s on 16 vCPUs (AMD EPYC)."]}